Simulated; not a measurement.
{"formula": "ScFe2", "space_group": "Fd-3m", "property": "magnetocrystalline anisotropy and orbital moments", "method": {"name": "r²SCAN with spin–orbit coupling, by second variation with a local stand-in for r²SCAN's exchange–correlation kernel in the spins' response", "program": "dft", "known_error": "We haven't tested its orbital moments against measurements."}, "notes": ["Orbital moments are means over a site's atoms, within atomic spheres, in second variation, and positive where parallel to the atom's spin.", "The finest k-mesh has 432 points, with 60 empty bands and a smearing of 0.1 eV.", "The remaining notes are on the crystal's structure and ground state.", "r²SCAN can give a metal moments that are too large, or that the real one lacks, and can choose the wrong order."], "structure": {"origin_choice": 2, "cell": {"a": 7.04}, "sites": [["Sc", "8a", 0.125, 0.125, 0.125], ["Fe", "16d", 0.5, 0.5, 0.5]], "relaxed_in": "r²SCAN", "starting_structure": "a measured one from the Crystallography Open Database"}, "values": {"anisotropy_constant_MJ_per_m3": null, "spin_magnetisation_T": 0.9, "orbital_moments_μB": {"spins along a": {"Sc": -0.003, "Fe": 0.034}}}, "measured": ["Measured on ScFe2 (P63/mmc): net moment 0.773 μB/atom (at 4 K, from magnetisation isotherms, on a powder).", "Measured on ScFe2 (P63/mmc): net moment 0.967 μB/atom (at 4.2 K, by magnetometry)."], "ground_state": {"method": "r²SCAN", "program": "dft", "energy_above_hull_meV_per_atom": 0, "magnetic_order": "ferrimagnetic"}, "notes_on_the_results": {"notes": ["Spin–orbit coupling is added to the collinear state by second variation. In r²SCAN the spin moments within atomic spheres are Sc −0.74, Fe 2.46 μB.", "The crystal and its order are cubic, so to second order in the coupling no direction is favoured. The fourth-order constant that is left isn't calculated. In a metal it is usually some hundredths of a MJ/m³, but can be much more where an atom has a large orbital moment."]}, "run_times": {"this_property": ["r²SCAN single point with force-theorem magnetic anisotropy (6 atoms, 432 k-points, spin-polarised): 24 s on 4 vCPUs (Intel Xeon)."]}}